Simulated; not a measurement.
{"formula": "Mg2MnMoO6", "space_group": "P1", "property": "piezoelectric response", "method": {"name": "r²SCAN+U (U = 1.7 eV on Mn and 2.7 eV on Mo), from the Berry phases and stresses of strained cells, the Born charges and the vibrations at Γ, at 0 K, with those charges from Berry phases, and with the electronic permittivity in HSE06, in its magnetic order", "program": "dft", "known_error": "In our tests of r²SCAN on three crystals like wurtzite, d₃₃ was 2 to 20% from the measured one, and a soft crystal's coefficients, or those whose electrons' and atoms' parts largely cancel, can be much further off; none of those tests was on a magnet."}, "notes": ["Perturbation theory here doesn't take r²SCAN with spin, so the electronic permittivity, on which k² and g rest in part, is HSE06's. In our tests HSE06's electronic permittivity was 5% below the measured one in MnO, and 7 to 25% below PBEsol+U's in four oxides.", "The coefficients are the independent ones of one domain, in Voigt's notation, with x along a and y in the plane of a and b. e is for a held strain, and d for a free crystal. Both change sign in the inverted crystal.", "The remaining notes are on the crystal's structure and ground state.", "The gap in r²SCAN+U may be too narrow, but a U on Mo or W can also open a gap in a crystal that is really a metal.", "r²SCAN+U can choose the wrong magnetic order, or give one to a crystal that really has none."], "values": {"largest_longitudinal_e_C_per_m2": 0.9, "largest_longitudinal_d_pC_per_N": 4.2, "largest_shear_d_pC_per_N": 7.2, "size_of_hydrostatic_d_pC_per_N": 1.7, "largest_longitudinal_g_mV_m_per_N": 24.7, "largest_thickness_coupling_k2_percent": 1.6, "largest_shear_thickness_coupling_k2_percent": 2.4, "largest_clamped_film_e31f_C_per_m2": 0.71, "largest_harvesting_figure_GPa": 3.2, "e_C_per_m2": {"e11": -0.37, "e12": 0.17, "e13": 0.08, "e14": 0.2, "e15": 0.38, "e16": -0.11, "e21": 0.05, "e22": 0.08, "e23": -0.1, "e24": 0.49, "e25": -0.28, "e26": -0.12, "e31": 0.03, "e32": 0.05, "e33": 0.7, "e34": -0.26, "e35": 0.02, "e36": 0.06}, "d_pC_per_N": {"d11": -2.3, "d12": 1.7, "d13": 1.1, "d14": 3.3, "d15": 3.9, "d16": -1.5, "d21": -0.3, "d22": 1.2, "d23": -0.2, "d24": 6.3, "d25": -2.9, "d26": -1.5, "d31": -0.6, "d32": -0.9, "d33": 3.1, "d34": -2.7, "d35": 0.4, "d36": 0.4}}, "structure": {"cell": {"a": 5.067, "b": 5.109, "c": 5.426, "alpha": 117.69, "beta": 90.26, "gamma": 118.12}, "sites": [["Mg", "1a", 0, 0, 0], ["Mg", "1a", 0.4868, 0.0056, 0.5094], ["Mn", "1a", 0.2034, 0.4277, 0.633], ["Mo", "1a", 0.6992, 0.4152, 0.1282], ["O", "1a", 0.0787, 0.5165, 0.3435], ["O", "1a", 0.3003, 0.237, 0.8261], ["O", "1a", 0.4054, 0.2361, 0.3294], ["O", "1a", 0.6033, 0.949, 0.8453], ["O", "1a", 0.7729, 0.8578, 0.2989], ["O", "1a", 0.915, 0.5133, 0.8272]], "relaxed_in": "r²SCAN+U (U = 1.7 eV on Mn and 2.7 eV on Mo)", "starting_structure": "a calculated one from the Alexandria database"}, "ground_state": {"method": "r²SCAN+U", "program": "dft", "energy_above_hull_meV_per_atom": 50, "magnetic_order": "ferromagnetic"}, "notes_on_the_results": {"notes": ["Elastic constants, with the atoms free and no field: C₁₁ = 305, C₁₂ = 124, C₁₃ = 111, C₂₂ = 270, C₂₃ = 96.8, C₃₃ = 261, C₄₄ = 82.3, C₅₅ = 97.8 and C₆₆ = 91.2 GPa, among others.", "The longitudinal e is largest in size along (x, y, z) = (0.07, −0.47, 0.88), at +0.90 C/m². Of that, +0.19 comes from the electrons with the atoms held, and +0.71 from the atoms' shifts.", "A plate's most nearly longitudinal thickness vibration has a coupling k² of up to 1.6%, with the plate's normal along (x, y, z) = (0.10, −0.43, 0.90). Along it, the static permittivity with the cell held is 18.7, and the stiffness against stretching is 294 GPa. A shear thickness vibration's k² is up to 2.4%, with the normal along (x, y, z) = (0.08, 0.98, −0.17). Its motion is along (x, y, z) = (−0.06, 0.29, 0.95), with an e of 0.52 C/m² in size and a stiffness at zero field of 76.7 GPa. The static permittivity along that normal is 16.7.", "In a film that its substrate holds in the plane, the transverse coefficient e₃₁,f, which is the charge on its faces for a stretch in the plane, is up to 0.71 C/m² in size, with the film's normal along (x, y, z) = (−0.63, −0.63, 0.45). With that normal, e₃₁,f is −0.71 C/m² for a stretch along (x, y, z) = (−0.32, 0.74, 0.59), against +0.13 for one across that. Of the −0.71, +0.31 comes from the electrons with the atoms held, and −1.02 from the atoms' shifts. The harvesting figure e₃₁,f²/ε is up to 3.2 GPa, with the normal along (x, y, z) = (−0.56, −0.69, 0.46), where the film's relative permittivity is 17.5.", "In size, the largest longitudinal d is 4.2 pC/N, along (x, y, z) = (0.14, −0.47, 0.87). The largest voltage coefficient g of a plate with electrodes on its faces, which is d over the free crystal's permittivity, both along its normal, is 24.7 mV m/N, along (x, y, z) = (0.12, −0.51, 0.85). The largest shear coefficient of any cut is 7.2 pC/N in size, with the field along (x, y, z) = (0.00, −0.97, 0.24), and the shear in a plane that contains the field. The hydrostatic coefficient, which is the polarisation that an equal pressure on all sides gives, is 1.7 pC/N in size.", "For comparison, the crystal was relaxed again and calculated wholly in PBEsol, with a U of 3.9 eV on Mn and 4.38 eV on Mo. Its volume there is 0.3% larger. Its gap on the k-mesh is then 0.44 eV. That gives a largest longitudinal e of 1.01 C/m² and d of 4.8 pC/N. That relaxation, and any run in PBEsol with phonons or Berry phases, count in this record's times, but not in its values."]}, "run_times": {"this_property": ["r²SCAN+U finite-difference Γ-point phonons with their ground state (10 atoms, 392 k-points, spin-polarised): 19 min on 16 vCPUs (Intel Xeon).", "r²SCAN+U single point with Berry-phase polarisation, 74 runs (10 atoms, spin-polarised): from 23 s (448 k-points) to 77 s (9×9×9 k-mesh) on 16 vCPUs (Intel Xeon), summing to 48 min.", "HSE06 single point (10 atoms, 100 k-points, spin-polarised): 3.2 min on 16 vCPUs (Intel Xeon).", "HSE06 DFPT permittivity and Born charges with their ground state (10 atoms, 100 k-points, further k-points of its own for the field's response, spin-polarised): 7.2 min on 32 vCPUs (Intel Xeon).", "PBEsol+U single point, 4 runs (10 atoms, spin-polarised): from 11 s (48 k-points, light settings) to 27 s (100 k-points) on 4 vCPUs (Intel Xeon), summing to 75 s.", "PBEsol+U single point (10 atoms, 384 k-points, spin-polarised): 22 s on 16 vCPUs (Intel Xeon).", "PBEsol+U search for the lowest filling of the orbitals, 2 runs (10 atoms, 3×3×3 k-mesh, spin-polarised, light settings): 11 to 21 s each on 4 vCPUs (Intel Xeon).", "PBEsol+U relaxation, 2 runs (10 atoms, spin-polarised): 29 s (392 k-points, 2 steps) and 35 s (210 k-points, 10 steps) on 16 vCPUs (Intel Xeon).", "PBEsol+U single point with band energies, 3 runs (10 atoms, 392 k-points, spin-polarised): from 25 s (bands at 60 k-points) to 55 s (bands at 588 k-points) on 16 vCPUs (Intel Xeon), summing to 1.8 min.", "PBEsol+U DFPT Γ-point phonons, permittivity and Born charges with their ground state (10 atoms, 392 k-points, further k-points of its own for the field's response, spin-polarised): 4.7 min on 16 vCPUs (Intel Xeon).", "PBEsol+U single point with Berry-phase polarisation, 13 runs (10 atoms, 9×9×9 k-mesh, spin-polarised): 22 to 57 s each on 16 vCPUs (Intel Xeon), summing to 8.6 min.", "Together these used 27 vCPU-hours."]}}